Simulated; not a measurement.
{"formula": "Ti3Fe2Co", "space_group": "P4/mmm", "property": "optical response and colour of a metal", "method": {"name": "r²SCAN", "program": "dft", "known_error": "In our tests on 21 metals, its reflectance near 633 nm missed the measured one by 4 percentage points in the median, but by 19 to 28 in copper, TiN and AuAl₂, and in an earlier test by 38 in VN."}, "notes": ["The spectrum is that of independent particles, without local fields or spin–orbit coupling. The free electrons' damping isn't calculated, but taken as 0.1 eV. The transitions between bands are smeared by 0.1 eV, and their lifetimes, which would smooth peaks and dips, are left out.", "A reflectance is a flat surface's at normal incidence, and the colour is that of its mirror reflection in daylight. They and ε are means over polarisations. The film is free-standing and has that mean ε, and the sunlight is AM1.5G. The sphere is far smaller than the wavelength, and a value for a range is a mean over photon energy. The dip is the lowest clear local minimum from 390 to 750 nm, and its place is only rough.", "These are the figures of the magnetic order that is given, and can change much with that order. The plasma energy and colour can be far off if the moments are false.", "The lowest plasmon is taken as the first energy at which ε₁ rises through zero with an ε₂ under 2, or under 5 if that zero is sharp. The strongest peak of energy loss can lie far higher. Over 8 eV ε₁ often grazes zero, so the plasmon can be many eV wide, and another zero could have counted. Its energy hasn't been tested against measurement.", "The remaining notes are on the crystal's structure and ground state.", "r²SCAN puts the magnetic metals Cr, Fe and Co too low in energy beside many of their compounds, so one that has been made can seem unstable, most of all where that element is among its competing phases.", "r²SCAN can give a metal moments that are too large, or that the real one lacks, and can choose the wrong order."], "values": {"unscreened_plasma_energy_of_free_electrons_eV": 4.44, "polarisation_of_plasmon_and_onset": "none, as they are those of the mean ε", "lowest_plasmon_eV": 15.85, "interband_onset_eV": null, "reflectance_percent": {"450 nm": 52, "550 nm": 52, "633 nm": 55, "650 nm": 56}, "permittivity_at_633_nm": {"ε1": 8.1, "ε2": 28}, "dip_in_reflectance": {"wavelength_nm": 520, "reflectance_percent": 51}, "interband_ε2": {"0.5 eV": 31, "0.75 eV": 19, "1 eV": 19, "1.25 eV": 19, "1.5 eV": 22, "2 eV": 27, "3 eV": 24, "5 eV": 11}, "colour_CIELAB": {"L*": 78, "a*": 2, "b*": 1, "C*": 2}, "sunlight_absorbed_by_an_opaque_piece_percent": 45, "daylight_through_a_10_nm_film_percent": 18, "width_of_hyperbolic_range_eV": 0.0, "absorption_of_a_small_sphere_in_water_um2_per_um3": {"400 to 700 nm": 9.0, "700 to 1350 nm": 4.3}, "mean_interband_ε2_from_800_to_2500_nm": 21}, "structure": {"cell": {"a": 2.968, "c": 8.956}, "sites": [["Ti", "1a", 0, 0, 0], ["Ti", "2g", 0, 0, 0.3301], ["Fe", "2h", 0.5, 0.5, 0.1677], ["Co", "1d", 0.5, 0.5, 0.5]], "relaxed_in": "r²SCAN", "starting_structure": "a calculated one from the Alexandria database"}, "ground_state": {"method": "r²SCAN", "program": "dft", "energy_above_hull_meV_per_atom": 7, "magnetic_order": "ferrimagnetic"}, "notes_on_the_results": {"notes": ["The free electrons' plasma energy is 4.44 eV (4.4 across c and 4.5 along c). The mean ε₁ first rises through zero at 0.91 eV, but with an ε₂ of 20 that is too damped to count as a plasmon. The lowest zero that is sharp, or has little loss, is the plasmon at 15.85 eV.", "Up to 8 eV, the mean ε₂ of the transitions between bands has local peaks of 29 at 1.8 eV and 29 at 3.3 eV. It is already over 1 at 0.3 eV, the lowest energy that is looked at, so no onset is given. A clear window, in which it stays under 1 just above the plasmon, is looked for only where the plasmon lies under 5 eV.", "The absorption of a small sphere of it in water has no strong, clear peak between 0.5 and 5 eV, but rises to 41 μm² per μm³ by 5 eV. The sphere's plasmon needs ε₁ near −3.5 and a small ε₂.", "From 0.89 eV to 0.95 eV, ε₁ is negative for one polarisation and positive for another. But to count as hyperbolic it has to be larger in size than ε₂ in both, and no such range is 0.05 eV wide. Within that stretch it comes nearest at 0.92 eV, where ε is 1.9 + 20i across c and −1.8 + 21i along c."]}, "run_times": {"this_property": ["r²SCAN single point with independent-particle optics (6 atoms, 1,152 k-points, 102 bands, k·p interpolation between the k-points, spin-polarised): 3.1 min on 4 vCPUs (AMD EPYC)."]}}